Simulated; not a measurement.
{"formula": "Mg3Ir3Si8", "space_group": "F-43m", "property": "Raman spectrum", "method": {"name": "harmonic modes at Γ, from force constants by perturbation theory in r²SCAN", "program": "The DFT code, with our own scripts for the modes and their symmetries", "known_error": "In our tests on 8 metals, half of 23 measured Raman lines were met within 2.1%, but three were 13 to 15% off."}, "notes": ["Only a few kinds of bond are examined in naming a mode's motion, so it may also stretch others.", "The lines' areas aren't calculated.", "The k-points can move a metal's low modes far: in our tests a denser mesh raised one by half in one metal, and made a large imaginary one real in another.", "The values leave out spin–orbit coupling."], "caution": "Some of these results are doubtful; see the notes after them.", "values": {"lines_allowed_by_symmetry": 24, "strongest_line_cm-1": null, "strongest_line_percent_of_area": null, "strongest_line_efficiency_1e-9_per_cm_per_sr": null, "total_efficiency_1e-9_per_cm_per_sr": null, "lines": [{"frequency_cm-1": 115, "symmetry": "E", "kinetic_energy_and_motion": "Ir 90%"}, {"frequency_cm-1": 123, "symmetry": "T2", "kinetic_energy_and_motion": "Mg 41%, Ir 41%, Si 18%"}, {"frequency_cm-1": 145, "symmetry": "T2", "kinetic_energy_and_motion": "Ir 53%, Mg 32%, Si 15%"}, {"frequency_cm-1": 151, "symmetry": "E", "kinetic_energy_and_motion": "Si 83%"}, {"frequency_cm-1": 156, "symmetry": "T2", "kinetic_energy_and_motion": "Ir 41%, Si 30%, Mg 29%"}, {"frequency_cm-1": 178, "symmetry": "A1", "kinetic_energy_and_motion": "Ir 89%"}, {"frequency_cm-1": 179, "symmetry": "T2", "kinetic_energy_and_motion": "Ir 50%, Mg 30%, Si 20%"}, {"frequency_cm-1": 188, "symmetry": "T2", "kinetic_energy_and_motion": "Mg 92%"}, {"frequency_cm-1": 194, "symmetry": "A1", "kinetic_energy_and_motion": "Mg 91%"}, {"frequency_cm-1": 198, "symmetry": "T2", "kinetic_energy_and_motion": "Mg 63%, Si 19%, Ir 18%"}, {"frequency_cm-1": 219, "symmetry": "E", "kinetic_energy_and_motion": "Mg 82%, Si 17%"}, {"frequency_cm-1": 239, "symmetry": "T2", "kinetic_energy_and_motion": "Mg 56%, Si 42%"}, {"frequency_cm-1": 247, "symmetry": "T2", "kinetic_energy_and_motion": "Si 83%, Mg 15%"}, {"frequency_cm-1": 249, "symmetry": "A1", "kinetic_energy_and_motion": "Si 99%; stretches Si–Si"}, {"frequency_cm-1": 265, "symmetry": "T2", "kinetic_energy_and_motion": "Si 71%, Mg 19%"}, {"frequency_cm-1": 285, "symmetry": "T2", "kinetic_energy_and_motion": "Si 87%; stretches Si–Si"}, {"frequency_cm-1": 366, "symmetry": "E", "kinetic_energy_and_motion": "Si 96%; stretches Ir–Si and Si–Si"}, {"frequency_cm-1": 376, "symmetry": "T2", "kinetic_energy_and_motion": "Si 94%; stretches Ir–Si"}, {"frequency_cm-1": 390, "symmetry": "T2", "kinetic_energy_and_motion": "Si 96%; stretches Si–Si and Ir–Si"}, {"frequency_cm-1": 393, "symmetry": "E", "kinetic_energy_and_motion": "Si 96%; stretches Ir–Si and Si–Si"}, {"frequency_cm-1": 413, "symmetry": "A1", "kinetic_energy_and_motion": "Si 100%; stretches Si–Si"}, {"frequency_cm-1": 418, "symmetry": "T2", "kinetic_energy_and_motion": "Si 97%; stretches Ir–Si and Si–Si"}, {"frequency_cm-1": 420, "symmetry": "A1", "kinetic_energy_and_motion": "Si 99%; stretches Si–Si"}, {"frequency_cm-1": 453, "symmetry": "E", "kinetic_energy_and_motion": "Si 100%; stretches Ir–Si and Si–Si"}], "optical_modes_by_where_symmetry_allows_them": {"Raman": "5A1 + 6E", "Raman and infrared": "13T2", "neither Raman nor infrared": "A2 + 8T1"}}, "structure": {"cell": {"a": 12.202}, "sites": [["Mg", "4a", 0, 0, 0], ["Mg", "4c", 0.25, 0.25, 0.25], ["Mg", "16e", 0.6495, 0.6495, 0.6495], ["Ir", "24f", 0.2552, 0, 0], ["Si", "16e", 0.4265, 0.4265, 0.4265], ["Si", "48h", 0.18, 0.18, 0.0302]], "relaxed_in": "r²SCAN", "starting_structure": "a calculated one from the Materials Project"}, "ground_state": {"method": "r²SCAN", "program": "dft", "energy_above_hull_meV_per_atom": 3, "magnetic_order": "none"}, "notes_on_the_results": {"notes": ["In r²SCAN the crystal has no gap, so any laser would be in resonance.", "A separate calculation of its harmonic spectrum, by frozen waves, found no imaginary mode at its own wavevectors.", "The remaining notes are on the crystal's structure and ground state.", "The ground state's Fermi level lies about 0.4 eV below a gap of about 0.5 eV, with 2 holes between them for every 28 atoms."]}, "run_times": {"this_property": ["r²SCAN DFPT Γ-point phonons with their ground state (28 atoms, 6×6×6 k-mesh): 47 min on 16 vCPUs (AMD EPYC)."]}}